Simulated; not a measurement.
{"material": "amorphous In₆₄Sn₁₈Zn₁₃Si₅ oxide", "nominal_atomic_percent": {"In": 25.1, "O": 60.78, "Si": 1.96, "Sn": 7.06, "Zn": 5.1}, "how_its_cells_were_made": "The learned potential PET-MAD-S 1.6 cooled 6 melts of about 100 atoms (starting temperature 2900 to 3600 K) at 63 to 240 K/ps, with its pressure corrected to DFT's, to 45% of their starting temperature, and then to 300 K in a few ps. VASP, in r²SCAN+rVV10 without spin, then relaxed each glass's atoms and volume at 0 K. Springs kept the hot anions from pairing. So fast a quench leaves more disorder than a real glass has, and the composition may really crystallise or unmix.", "cell": "Number 5 of 6. One cell's values scatter about the glass's.", "atoms_in_the_cell": {"In": 24, "O": 59, "Si": 2, "Sn": 7, "Zn": 5}, "structure": {"method": "A learned potential's quench, last relaxed in r²SCAN+rVV10 by our DFT code.", "cubic_cell_side_angstrom": 10.787, "positions_angstrom": {"In": [[0.54, 5.14, 1.35], [10.69, 6.93, 9.16], [2.68, 7.77, 7.7], [10.66, 1.88, 0.75], [6.0, 3.46, 9.26], [4.06, 4.5, 1.96], [2.35, 10.6, 5.9], [6.94, 8.39, 5.39], [5.04, 3.1, 6.41], [1.79, 2.11, 3.59], [9.0, 7.4, 2.75], [7.73, 1.15, 5.81], [1.64, 4.7, 6.61], [6.44, 6.02, 0.45], [8.54, 4.76, 6.91], [10.54, 10.35, 3.85], [2.53, 1.78, 8.69], [10.18, 7.64, 5.95], [8.11, 1.12, 8.95], [7.89, 0.09, 2.36], [1.98, 7.47, 3.67], [5.53, 0.34, 0.15], [3.22, 5.1, 9.52], [2.28, 10.59, 0.86]], "O": [[9.24, 5.53, 8.82], [0.05, 6.85, 0.38], [10.4, 3.88, 10.64], [5.94, 5.03, 4.82], [1.33, 0.28, 7.74], [7.76, 4.37, 10.67], [6.6, 10.16, 6.4], [5.99, 2.04, 4.86], [1.1, 3.02, 7.71], [2.34, 6.79, 5.83], [6.74, 1.94, 10.36], [2.01, 8.46, 1.78], [0.48, 8.34, 7.64], [4.03, 8.08, 4.04], [6.48, 4.57, 7.56], [6.16, 1.43, 1.99], [0.16, 3.44, 2.51], [8.47, 5.26, 3.62], [1.26, 3.73, 4.82], [6.3, 4.69, 2.25], [6.53, 7.18, 9.48], [3.18, 0.41, 4.09], [10.41, 5.54, 5.97], [0.73, 0.98, 5.11], [8.8, 1.79, 1.59], [3.82, 1.32, 6.78], [1.84, 1.64, 10.71], [9.63, 9.37, 2.1], [4.84, 7.21, 1.26], [6.73, 7.14, 3.43], [5.34, 7.34, 6.36], [6.72, 10.19, 9.23], [8.11, 7.2, 0.89], [3.96, 3.36, 8.66], [0.92, 8.91, 4.85], [3.66, 9.44, 7.06], [6.14, 10.0, 3.66], [9.33, 0.48, 7.3], [3.22, 5.64, 3.46], [6.43, 1.74, 7.6], [3.68, 2.63, 2.75], [8.13, 6.93, 6.62], [6.78, 9.56, 1.06], [9.12, 3.16, 5.6], [9.35, 8.67, 9.33], [4.14, 0.38, 9.4], [8.93, 8.51, 4.55], [3.59, 7.19, 9.46], [8.77, 3.12, 8.59], [9.8, 0.56, 10.05], [0.88, 0.63, 2.27], [4.2, 10.3, 1.6], [1.18, 9.45, 10.19], [1.57, 5.85, 8.4], [3.74, 4.65, 6.3], [8.74, 0.51, 4.18], [2.5, 5.28, 0.72], [0.09, 6.26, 3.2], [4.97, 4.61, 10.76]], "Si": [[6.85, 5.47, 3.59], [9.1, 4.2, 9.74]], "Sn": [[10.7, 10.14, 8.73], [4.24, 6.22, 5.13], [7.62, 8.63, 10.24], [5.19, 8.66, 2.52], [5.14, 10.75, 7.67], [4.91, 1.07, 3.48], [10.24, 4.35, 4.25]], "Zn": [[10.72, 1.87, 6.7], [7.31, 2.95, 1.31], [3.0, 7.42, 0.49], [0.18, 8.69, 0.9], [6.43, 6.57, 7.71]]}}, "density": {"method": "The volume that VASP's r²SCAN+rVV10 gave after the learned potential's quench.", "known_error": "It was 4% from the measured density (root mean square) in 45 oxide glasses and dense films.", "g_per_cm3": 6.5}, "thermal_conductivity": {"method": "Calculated by the harmonic theory of Allen and Feldman, in r²SCAN+rVV10 without spin, by our plane-wave PAW DFT code. That relaxed the cell's atoms again at its volume, to 0.003 eV/Å, and found its force constants by perturbation theory, at 500 eV and Γ. They were interpolated to 4×4×4 wavevectors, with the long-ranged forces of the Born charges. A mode's diffusivity sums its couplings to the others by the heat flux, and we gave that sum's delta function a Gaussian's standard deviation of 1.1 meV, which is four spacings of the lower half of the modes. The modes have Bose–Einstein statistics, and the structure is frozen at every temperature. Anharmonicity, the long free paths of sound waves, any electrons' heat and a film's interfaces are left out.", "known_error": "It usually reads low, and it failed its check on films. For about 55 bulk oxide glasses at room temperature, it gave a median 0.8 of the measured value, and 0.65 to 1.1 for eight in ten. About a quarter of those were measured as diffusivities, which we multiplied by our own heat capacities. For 19 oxide and nitride films the median was 0.8 too, but that range was 0.5 to 1.6, and it predicted the changes between one laboratory's films no better than assuming none. In–Zn and In–Ga–Zn oxides read 0.45 to 0.75, and no oxide of Hf or Zr could be checked. Other temperatures are nearly unchecked, and the cold values can be much lower still, as Si₃N₄'s was at 100 K.", "at_300_k_w_per_m_k": 0.76, "along_x_y_and_z_at_300_k_w_per_m_k": [0.808, 0.697, 0.775], "by_temperature_w_per_m_k": {"100 K": 0.436, "150 K": 0.568, "200 K": 0.658, "250 K": 0.718, "300 K": 0.76, "400 K": 0.809, "500 K": 0.836, "600 K": 0.851}}, "dielectric_response": {"method": "Perturbation theory in r²SCAN+rVV10 by our DFT code, on a shifted 2×2×2 mesh, with the ions' part from the harmonic modes at Γ. One soft mode can dominate that part in a cell.", "known_error": "These weren't themselves checked against measurements. In 356 oxide cells both constants were a median 2% above those of a method in VASP, whose static constant erred by about 25% against measured oxides. That one was 1.6 to 1.8 times too high for five of nine films with much La or Zr, and only 0.4 to 0.6 of the four highest measured constants, those of Nb₂O₅, SrTa₂O₆, LaLuO₃ and a bismuth borate.", "electronic_dielectric_constant": 4.31, "static_dielectric_constant": 15.0, "mean_born_charges_e": {"In": 3.29, "O": -2.1, "Si": 3.23, "Sn": 4.0, "Zn": 2.15}}, "notes_on_the_results": {"remarks": ["1 of the 6 melts showed Bragg peaks at first, and ended amorphous only when cooled again, faster."]}, "run_times": ["r²SCAN+rVV10 relaxation, perturbation theory with a field and Allen–Feldman sums in our DFT code (97 atoms): 629 s on 16 vCPUs (AMD EPYC)."]}